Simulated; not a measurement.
{"formula": "Ba4CrNb3O12", "space_group": "Im-3m", "property": "Bader charges", "method": {"name": "r²SCAN+U (U = 1 eV on Cr), with Bader's analysis of the density", "program": "our DFT code", "known_error": "In our tests on over 100 crystals, our DFT code's and VASP's mean charges of an element differed by 0.01 e in the median, and by about 0.3 e at most, in perchlorates, where our DFT code's match a calculation with all the electrons."}, "notes": ["A Bader charge is not an oxidation state: in a salt it's usually smaller, and in an alloy it also counts how the atoms share the space.", "Our own script averages the atoms' charges, and gives any maximum of the density on a bond between two like atoms of a non-metal or metalloid to those atoms.", "Electrons between the atoms, as in an electride, count as an atom's unless the density has a maximum there.", "The remaining notes are on the crystal's structure and ground state.", "r²SCAN+U can choose the wrong magnetic order, or give one to a crystal that really has none."], "caution": "The crystal's structure or ground state is in some doubt; see the notes after the results.", "values": {"mean_charges_e": {"Ba": 1.57, "Cr": 1.86, "Nb": 2.59, "O": -1.33}, "mean_basin_volumes_Å3": {"Ba": 21.0, "Cr": 8.1, "Nb": 9.5, "O": 12.4}}, "structure": {"cell": {"a": 8.139}, "sites": [["Ba", "8c", 0.25, 0.25, 0.25], ["Cr", "2a", 0, 0, 0], ["Nb", "6b", 0, 0.5, 0.5], ["O", "12d", 0.25, 0, 0.5], ["O", "12e", 0.2513, 0, 0]], "relaxed_in": "r²SCAN+U (U = 1 eV on Cr)", "starting_structure": "a calculated one from the Alexandria database"}, "ground_state": {"method": "r²SCAN+U", "program": "our DFT code", "energy_above_hull_meV_per_atom": 16, "magnetic_order": "ferrimagnetic"}, "notes_on_the_results": {"notes": ["The remaining notes are on the crystal's structure and ground state.", "The lowest calculated mixture of competing phases rests on the fitted energy of Cr, with which that metal's compounds are usually off by 0.1 eV for each of its atoms, and seldom by over 0.3. Alloys and other metal-rich compounds of Cr are left out in r²SCAN+U, and one of them might lower the mixture.", "The ground state's Fermi level lies about 0.9 eV above a gap of about 1.7 eV, with 2 electrons between them for every 20 atoms.", "The crystal comes out as a metal with its U, which suits insulators: a U favours moments, and an order of charges or orbitals that would open a gap can be missed."]}, "run_times": {"this_property": ["Our DFT code, r²SCAN+U single point with Bader charges (20 atoms, 7×7×7 k-mesh, spin-polarised): 24 s on 16 vCPUs (AMD EPYC)."]}}